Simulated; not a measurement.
{"formula": "ZnH4C4O4", "space_group": "C2/c", "property": "band gap", "method": {"name": "HSE06, without phonons or spin–orbit coupling, but for the values that name the coupling", "program": "dft"}, "notes": ["HSE06's band edges were sought on its k-mesh, at points where the ground state's bands lie at or near their edges, and where its own levels pointed to a narrower gap. So a place that symmetry doesn't fix is usually taken from those bands, and is only rough.", "Coordinates of k are in the reciprocal axes of the conventional cell."], "structure": {"cell": {"a": 7.09, "b": 6.622, "c": 11.725, "beta": 102.52}, "sites": [["Zn", "4e", 0, 0.0177, 0.25], ["H", "8f", 0.1194, 0.3564, 0.5914], ["H", "8f", 0.2145, 0.4969, 0.4932], ["C", "8f", 0.0985, 0.4966, 0.5412], ["C", "8f", 0.1338, 0.3322, 0.1278], ["O", "8f", 0.0071, 0.1955, 0.1185], ["O", "8f", 0.2133, 0.1728, 0.7929]], "relaxed_in": "r²SCAN", "starting_structure": "a measured one from the Crystallography Open Database"}, "values": {"band_gap_eV": 6.9, "gap_type": "indirect", "valence_top_at": "zone-boundary point k = (1, 0, 0)", "conduction_bottom_at": "near k = (0, 0.22, 0)", "least_direct_gap_eV": 6.97, "least_direct_gap_at": "near k = (0, 0.22, 0)", "band_gap_with_spin_orbit_eV": 6.9}, "ground_state": {"method": "r²SCAN", "program": "dft", "energy_above_hull_meV_per_atom": 104, "band_gap_eV": 5.5, "magnetic_order": "none"}, "notes_on_the_results": {"notes": ["Spin–orbit coupling doesn't change the gap in r²SCAN on this structure, and so is taken not to change HSE06's."], "on_the_method": {"known_error": "In our tests on 19 crystals other than halides to which it gave over 6 eV, HSE06 missed the measured gap, mostly an edge of absorption, by 0.65 eV on average, and was usually too narrow."}}, "run_times": {"this_property": ["HSE06 single point with band energies (26 atoms, 30 k-points, bands at 6 k-points): 23 s on 16 vCPUs (AMD EPYC).", "r²SCAN+SOC single point with band energies (26 atoms, 48 k-points, with a search for the band edges over many further k-points): 15 s on 16 vCPUs (AMD EPYC).", "Together these used 10 vCPU-minutes.", "Of these, the runs added for a study of the band edges with spin–orbit coupling (methods run: r²SCAN+SOC) used 4.0 vCPU-minutes.", "A calculation may also rest on runs that weren't added for it."]}}